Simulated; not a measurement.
{"formula": "Sc6Mg5Sb", "space_group": "Cmmm", "property": "magnetic moments under pressure", "method": {"name": "r²SCAN, from cells of slightly less and more volume with the shape and atoms relaxed, at 0 K", "program": "dft", "known_error": "In our tests of r²SCAN on three strongly magnetic metals, the net moment's fall with pressure was within 12% of the measured one in two of them, but three times too small in YFe₂, and in 29 crystals whose d ln m/d ln V was 1 or more, another meta-GGA found no magnetic order in half, and typically differed by a factor of two in the rest."}, "notes": ["The values leave out spin–orbit coupling."], "caution": "The crystal's structure or ground state is in some doubt; see the notes after the results.", "structure": {"cell": {"a": 5.134, "b": 15.43, "c": 6.905}, "sites": [["Sc", "4k", 0, 0, 0.2538], ["Sc", "8n", 0, 0.3344, 0.2476], ["Mg", "2b", 0.5, 0, 0], ["Mg", "4i", 0, 0.1654, 0], ["Mg", "4j", 0, 0.1746, 0.5], ["Sb", "2c", 0.5, 0, 0.5]], "relaxed_in": "r²SCAN", "starting_structure": "a calculated one from the Alexandria database"}, "values": {"log_moment_slope_with_log_volume": 2.38, "hydrostatic_bulk_modulus_GPa": 54.9}, "ground_state": {"method": "r²SCAN", "program": "dft", "energy_above_hull_meV_per_atom": 44, "magnetic_order": "antiferromagnetic"}, "notes_on_the_results": {"notes": ["With 2% less and more volume (steps of 0.02 in ln V), and the shape and atoms relaxed, in the same magnetic order, the pressure changes by +1.14 and −1.05 GPa, which is a bulk modulus of 54.9 GPa. Each 1% of volume changes a by 0.41%, b by 0.42% and c by 0.17%.", "The integral of the spin density's size, which is 0.22 μB per atom, changes by −4.78% when squeezed and by +4.73% when stretched, so d ln m/d ln V is 2.38.", "The remaining notes are on the crystal's structure and ground state.", "DFT often gives a metal weak moments that the real one lacks, so this one's may not be real.", "In its magnetic order, a distortion strains the crystal by up to 1.4% and shifts atoms by up to 0.02 Å, which is averaged out in the structure that is given."]}, "run_times": {"this_property": ["r²SCAN relaxation in a fixed cell, 7 runs (24 atoms, 180 k-points, spin-polarised): from 62 s (2 steps) to 4.1 min (3 steps) on 16 vCPUs, summing to 20 min."]}}